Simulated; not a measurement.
{"formula": "RhPdInSn", "space_group": "F-43m", "property": "band gap", "method": {"name": "HSE06, without phonons or spin–orbit coupling", "program": "dft", "known_error": "In our tests HSE06 closed several narrow gaps, of up to 0.3 eV, and an optical one of 0.75 eV. A zero can also be false where the real crystal has a lower symmetry."}, "structure": {"cell": {"a": 6.51}, "sites": [["Rh", "4a", 0, 0, 0], ["Pd", "4b", 0.5, 0.5, 0.5], ["In", "4c", 0.25, 0.25, 0.25], ["Sn", "4d", 0.75, 0.75, 0.75]], "relaxed_in": "r²SCAN", "starting_structure": "a calculated one from the Alexandria database"}, "values": {"band_gap_eV": 0.0, "band_gap_with_spin_orbit_eV": null}, "ground_state": {"method": "r²SCAN", "program": "dft", "energy_above_hull_meV_per_atom": 118, "band_gap_eV": 0.0, "band_gap_with_spin_orbit_eV": 0.0, "magnetic_order": "none"}, "notes_on_the_results": {"notes": ["HSE06 with spin–orbit coupling wasn't run, since so plain a metal would have no gap with it either."]}, "run_times": {"this_property": ["HSE06 single point with band energies (4 atoms, 6×6×6 k-mesh, bands at 4 k-points): 16 s on 16 vCPUs (Intel Xeon)."]}}